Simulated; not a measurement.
{"formula": "Fe2VAl", "space_group": "Fm-3m", "property": "orbital make-up of the electronic states", "method": {"name": "r²SCAN, with Löwdin's projections of the states", "program": "our DFT code", "known_error": "In our tests on 61 crystals, our DFT code and VASP agreed within 0.05 eV on a centre and 1 point on a share nine times in ten, but another choice of orbitals often changes a share by 10 to 60% of itself, and typically moves a centre by 0.1 eV, or by 0.3 for an early metal's d and 0.7 for a metal's p."}, "notes": ["Our DFT code projects the states on free atoms' orbitals, made orthogonal by Löwdin's method, and our own script averages over energy, so counts and shares are approximate.", "A shell's centre is the mean energy of the middle 80% of its filled states, over all its element's atoms, and its marks are the means around their 10% and 90% points. Its count includes its share of the bonds, so a formally empty shell has one too.", "Energies are from the valence-band top, and states are counted down to −12 eV, or −17 for V 3d and Al 3p. A shell may have gaps between its marks, so its centre is a mean and needn't be a level. Weight in a distant band can pull a mark far out, and the centre too.", "The shares of the highest filled and the lowest empty state are means over any states that are degenerate with them. Those within 0.3 eV can differ, since a flatter band nearby can outweigh that state.", "The rest of the states lies in shells that aren't named, such as most elements' outer s, or in no orbital, as between the atoms. Most metals' empty p shells aren't projected on, so their neighbours' counts and shares take in part of that weight.", "The remaining notes are on the crystal's structure and ground state.", "In an intermetallic compound, boride, carbide or silicide of a transition metal, the gap in r²SCAN can be too wide as well as too narrow."], "values": {"filled_shells": {"Fe 3d": {"electrons_per_atom": 7.0, "centre_eV": -1.85, "lower_mark_eV": -3.7, "upper_mark_eV": -0.7}, "V 3d": {"electrons_per_atom": 3.9, "centre_eV": -2.55, "lower_mark_eV": -4.6, "upper_mark_eV": -1.4}, "Al 3p": {"electrons_per_atom": 2.6, "centre_eV": -3.53, "lower_mark_eV": -6.0, "upper_mark_eV": -1.3}}, "shares_within_0.3_eV_of_the_valence_band_top_percent": {"Fe 3d": 84, "V 3d": 10, "Al 3p": 1, "the rest": 5}, "shares_within_0.3_eV_of_the_conduction_band_bottom_percent": {"V 3d": 88, "Fe 3d": 7, "Al 3p": 3, "the rest": 3}, "shares_of_the_highest_filled_state_percent": {"Fe 3d": 76, "V 3d": 17, "the rest": 7}, "shares_of_the_lowest_empty_state_percent": {"V 3d": 98, "the rest": 2}}, "structure": {"cell": {"a": 5.657}, "sites": [["Fe", "8c", 0.25, 0.25, 0.25], ["V", "4a", 0, 0, 0], ["Al", "4b", 0.5, 0.5, 0.5]], "relaxed_in": "r²SCAN", "starting_structure": "a calculated one from the Materials Project"}, "ground_state": {"method": "r²SCAN", "program": "our DFT code", "energy_above_hull_meV_per_atom": 0, "magnetic_order": "none"}, "run_times": {"this_property": ["Our DFT code, r²SCAN single point with density of states (4 atoms, 9×9×9 k-mesh, 17×17×17 k-mesh for the density of states): 4 s on 4 vCPUs (AMD EPYC)."]}}